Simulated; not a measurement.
{"formula": "PF5", "space_group": "I4/m", "property": "Bader charges", "method": {"name": "r²SCAN+rVV10, with Bader's analysis of the density", "program": "our DFT code", "known_error": "In our tests on over 100 crystals, our DFT code's and VASP's mean charges of an element differed by 0.01 e in the median, and by about 0.3 e at most, in perchlorates, where our DFT code's match a calculation with all the electrons."}, "notes": ["A Bader charge is not an oxidation state: in a salt it's usually smaller, and in an alloy it also counts how the atoms share the space.", "Our own script averages the atoms' charges, and gives any maximum of the density on a bond between two like atoms of a non-metal or metalloid to those atoms.", "The remaining notes are on the crystal's structure and ground state.", "The gap of a halide in r²SCAN+rVV10 is typically 25 to 35% too narrow, by our tests."], "structure": {"cell": {"a": 6.125, "c": 3.584}, "sites": [["P", "2a", 0, 0, 0], ["F", "2b", 0, 0, 0.5], ["F", "8h", 0.0617, 0.2473, 0]], "relaxed_in": "r²SCAN+rVV10", "starting_structure": "a guess, made by putting other elements into another crystal's structure, and relaxing or resizing it with learned potentials"}, "values": {"mean_charges_e": {"P": 3.98, "F": -0.8}, "mean_basin_volumes_Å3": {"P": 2.3, "F": 13.0}}, "ground_state": {"method": "r²SCAN+rVV10", "program": "our DFT code", "energy_above_hull_meV_per_atom": 131, "magnetic_order": "none"}, "notes_on_the_results": {"notes": ["The remaining notes are on the crystal's structure and ground state.", "The crystal lies 131 meV per atom above another structure of this formula, one from the Materials Project in space group P6_3/mmc, made of separate PF₅ molecules."]}, "run_times": {"this_property": ["Our DFT code, r²SCAN+rVV10 single point with Bader charges (6 atoms, 648 k-points): 9 s on 4 vCPUs (AMD EPYC)."]}}